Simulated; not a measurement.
{"formula": "CsNa2TlF6", "space_group": "R3", "property": "orbital make-up of the electronic states", "method": {"name": "r²SCAN, with Löwdin's projections of the states", "program": "our DFT code", "known_error": "In our tests on 61 crystals, our DFT code and VASP agreed within 0.05 eV on a centre and 1 point on a share nine times in ten, but another choice of orbitals often changes a share by 10 to 60% of itself, and typically moves a centre by 0.1 eV, or by 0.3 for an early metal's d and 0.7 for a metal's p."}, "notes": ["Our DFT code projects the states on free atoms' orbitals, made orthogonal by Löwdin's method, and our own script averages over energy, so counts and shares are approximate.", "A shell's centre is the mean energy of the middle 80% of its filled states, over all its element's atoms, and its marks are the means around their 10% and 90% points. Its count includes its share of the bonds, so a formally empty shell has one too.", "What a shell has below the lowest energy that is counted, as in the 2s bands of N, O and F, is left out, so its count can be short.", "Energies are from the valence-band top, and states are counted down to −12 eV, or −17 for Cs 5p and Tl 6s. A shell may have gaps between its marks, so its centre is a mean and needn't be a level. Weight in a distant band can pull a mark far out, and the centre too.", "The shares of the highest filled and the lowest empty state are means over any states that are degenerate with them. Those within 0.3 eV can differ, since a flatter band nearby can outweigh that state.", "The rest of the states lies in shells that aren't named, such as most elements' outer s, or in no orbital, as between the atoms. Most metals' empty p shells aren't projected on, so their neighbours' counts and shares take in part of that weight.", "The empty d shell of Cs isn't projected on, so the other atoms' shares take in part of that weight.", "These states are calculated without spin–orbit coupling, which would split Cs 5p and Tl 6p.", "The remaining notes are on the crystal's structure and ground state.", "The gap of a halide in r²SCAN is typically 25 to 35% too narrow, by our tests."], "structure": {"cell": {"a": 6.004, "c": 16.288}, "sites": [["Cs", "3a", 0, 0, 0], ["Na", "3a", 0, 0, 0.2237], ["Na", "3a", 0, 0, 0.7388], ["Tl", "3a", 0, 0, 0.5384], ["F", "9b", 0.0097, 0.328, 0.4778], ["F", "9b", 0.1487, 0.7889, 0.297]], "relaxed_in": "r²SCAN", "starting_structure": "a calculated one from the Alexandria database"}, "values": {"filled_shells": {"Cs 5p": {"electrons_per_atom": 5.9, "centre_eV": -4.27, "lower_mark_eV": -4.5, "upper_mark_eV": -2.7}, "Tl 6s": {"electrons_per_atom": 0.7, "centre_eV": -4.1, "lower_mark_eV": -4.5, "upper_mark_eV": -3.9}, "Tl 6p": {"electrons_per_atom": 0.5, "centre_eV": -1.96, "lower_mark_eV": -3.0, "upper_mark_eV": -1.6}, "F 2p": {"electrons_per_atom": 5.7, "centre_eV": -0.97, "lower_mark_eV": -2.6, "upper_mark_eV": -0.2}}, "shares_within_0.3_eV_of_the_valence_band_top_percent": {"F 2p": 93, "the rest": 7}, "shares_within_0.3_eV_of_the_conduction_band_bottom_percent": {"Tl 6s": 38, "F 2p": 27, "Tl 6p": 2, "the rest": 32}, "shares_of_the_highest_filled_state_percent": {"F 2p": 92, "the rest": 8}, "shares_of_the_lowest_empty_state_percent": {"Tl 6s": 35, "F 2p": 25, "Tl 6p": 2, "the rest": 39}}, "ground_state": {"method": "r²SCAN", "program": "our DFT code", "energy_above_hull_meV_per_atom": 51, "magnetic_order": "none"}, "notes_on_the_results": {"notes": ["The highest energy at which Cs 5p holds most of the states is −4.11 eV, with no empty range between that and the next filled states."]}, "run_times": {"this_property": ["Our DFT code, r²SCAN single point with density of states (10 atoms, 5×5×5 k-mesh, 11×11×11 k-mesh for the density of states): 28 s on 16 vCPUs (Intel Xeon)."]}}